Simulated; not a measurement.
{"formula": "La2Hf2O7", "space_group": "Fd-3m", "property": "point defect", "of": {"defect": "Cl on O's site", "site": ["O", "48f", 0.42, 0.125, 0.125]}, "method": {"name": "r²SCAN supercell at one k-point, searched from several starting structures in PBEsol, corrected for its size, and set against HSE06's band edges", "program": "VASP 6.6.1, with our DFT code for the band edges and the permittivity, and pydefect 0.10.1 for the correction", "known_error": "Twenty donors' levels were 0.15 eV from measured ones on average, but the seven deeper than 0.1 eV were 0.4 off and the worst 1.4; formation energies were 0.5 eV off for Schottky and Frenkel pairs, nearly all in halides, and a like calculation of neutral oxygen vacancies was 0.8 eV off."}, "notes": ["The remaining notes are on the crystal's structure and ground state.", "The gap in r²SCAN is typically 20 to 30% too narrow, by our tests."], "caution": "Some of these results are doubtful; see the notes after them.", "structure": {"origin_choice": 2, "cell": {"a": 10.773}, "sites": [["La", "16c", 0, 0, 0], ["Hf", "16d", 0.5, 0.5, 0.5], ["O", "8a", 0.125, 0.125, 0.125], ["O", "48f", 0.42, 0.125, 0.125]], "relaxed_in": "r²SCAN", "starting_structure": "a calculated one from the Materials Project"}, "values": {"host_band_gap_eV": 5.98, "stable_charges": null, "transition_levels": [{"charges": "+1/0", "above_valence_band_eV": null, "below_conduction_band_eV": null}], "formation_energy_with_fermi_level_at_valence_band_top_eV": {"+1": -2.41, "0": null}, "formation_energy_with_fermi_level_in_mid_gap_eV": 0.58, "growth_for_these_energies": {"favours_the_defect": "most", "chemical_potentials_from_elements_at_0_K_eV": {"Cl": -3.61, "O": -5.67}, "in_equilibrium_with": ["solid HfO₂ from the Materials Project", "solid Hf₆O (structure by analogy)", "solid LaOCl from the Materials Project"]}, "unpaired_electrons": {"+1": 0, "0": 1}}, "ground_state": {"method": "r²SCAN", "program": "our DFT code", "energy_above_hull_meV_per_atom": 0, "magnetic_order": "none"}, "notes_on_the_results": {"notes": ["Charges from +1 to −1 were calculated, in a supercell of 88 atoms whose images lie 10.8 Å apart. There, at one mean-value k-point, away from Γ, VASP relaxed nine defect structures with PBEsol, and then, with r²SCAN, the best at each charge that the defect held. A relaxation stops, often at its first step in the second functional, once it is predicted to gain under 4 meV more in the first or 8 meV in the second, and that gain is counted. One that runs out of steps may have up to 50 meV left. The size correction (after Kumagai and Oba) uses a static permittivity of 27. Of two sites it is on the one that is lowest at a charge of +1, by 2.35 eV in PBEsol. Its other charges were started only there, and on another site its levels may differ.", "Aligned by the mean electrostatic potential, HSE06's valence-band top lies 0.73 eV below r²SCAN's, and its conduction-band bottom 0.39 eV above r²SCAN's, whose gap is 4.86 eV with the supercell's settings. These values leave out spin–orbit coupling, which narrows the ground state's gap by 0.06 eV. Unless it is said below, a deep level stays put while those edges move, so its depth changes by that edge's shift.", "At a charge of +1, it has 2 Hf at 2.47 Å, 2 La at 2.86 Å and 4 O at 2.87 Å, where O had 2 Hf at 2.09 Å, 2 La at 2.64 Å and 4 O at 2.78 Å. At a charge of −1, it has 2 Hf at 2.46 to 2.51 Å, 4 O at 2.79 to 2.88 Å and 2 La at 2.88 Å, where O had 2 Hf at 2.09 Å, 2 La at 2.64 Å and 4 O at 2.78 Å.", "The following capture's numbers are only for information, and aren't settled, since the energy of one of its two charges isn't. At a charge of 0 the defect can capture a hole from the valence-band top, which frees 4.96 eV. The atoms then move, by 3.8 amu^½ Å in mass-weighted distance, and give 1.48 eV to phonons, so the emission peaks at 3.48 eV. Of that relaxation, 0.34 eV is the correction for the cell's size, mostly for the ions' polarisation beyond it. The motion and its forces are only those within the cell. By the forces that set off that motion, the phonons' mean energy is 50 meV, and so the Huang–Rhys factor is 30. That makes the band 0.64 eV wide at half its height in the cold, and 0.74 eV at 300 K. The two states' parabolas cross 2.0 eV up, which is the classical barrier to capture without light. Any error in HSE06's gap passes into these energies. This capture is at the level (+1/0), 4.96 eV above the valence-band top and 1.02 eV below the conduction-band bottom. That isn't among the levels above, since the state at a charge of 0 misses being stable by 0.17 eV where it comes nearest. In that state the electron traps itself. It is shared by two Hf, which close from 3.57 to 3.34 Å and hold 27% and 25% of its orbital.", "Much of the conduction-band bottom lies on La, whose 4f levels r²SCAN misplaces, so the defect's levels are less sure than usual.", "The charge 0 misses being stable by 0.17 eV. But its electron is taken to move with the conduction-band bottom from r²SCAN to HSE06, which adds 0.39 eV, while those at −1 aren't, in much the same structure. So it may be stable, and its energy and levels aren't settled. Whether a charge more negative than 0 is stable isn't known, since that turns on an energy that this method can't give.", "These numbers aren't settled, and are only for information. The charges that came out stable are +1 and −1. With the Fermi level at the valence-band top, the formation energy came out at 2.55 eV at a charge of 0 and 7.16 eV at −1. A localised carrier's energy is from an orbital of the distorted cell without it, and moves with its band edge from r²SCAN to HSE06. Counted from the valence-band top, the runs put the level (+1/−1) at 4.79 eV.", "Cl₂ and O₂ are taken as no richer than at 1000 K and 1 bar, and all else is at 0 K. With the Fermi level less than 2.41 eV above the valence-band top its energy is below zero, so it would form until it had pushed the Fermi level back.", "Only the nearest neighbours are listed, so longer bonds may be left out. HSE06 often makes so wide a gap too narrow, by a few tenths of an eV or, in the widest, by over 2 eV, so levels may lie further from one edge or both than is given, and one just inside the true gap may be missed. The edges' error also passes into the formation energies of charged states, and of those with a shallow or localised carrier.", "The remaining notes are on the crystal's structure and ground state.", "Learned potentials relaxed some other structures of this formula and put them higher, and DFT didn't calculate them, so one may still be lower."]}, "run_times": {"this_property": ["Our DFT code, HSE06 single point with band energies (22 atoms, 16 k-points, bands at 1 k-point): 55 s on 16 vCPUs (AMD EPYC).", "Our DFT code, r²SCAN single point with band energies (22 atoms, 4×4×4 k-mesh, bands at 4 k-points): 9 s on 4 vCPUs (AMD EPYC).", "Our DFT code, r²SCAN DFPT Γ-point phonons, permittivity and Born charges with their ground state (22 atoms, 3×3×3 k-mesh, further k-points of its own for the field's response): 45 s on 16 vCPUs (AMD EPYC).", "pydefect, finite-size charge corrections, 12 runs: 2 to 5 s each on 4 vCPUs, summing to 38 s.", "Its runs, timed or not, include those on the perfect crystal, and any on an element, but not those behind its hull of competing phases."]}}